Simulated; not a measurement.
{"formula": "YCuMgSe3", "space_group": "P2_1/m", "property": "Seebeck coefficient against doping and temperature", "of": {"carriers": "electrons"}, "method": {"name": "Boltzmann equation at a constant relaxation time, on HSE06's bands with spin–orbit coupling, as our own script fitted them to its levels and r²SCAN's", "program": "The DFT code and BoltzTraP2 26.3.1", "known_error": "In our tests on 16 doped crystals with gaps under 1 eV in r²SCAN, it missed 66 measured coefficients by 20 μV/K in the median, and nine in ten by under 70."}, "notes": ["BoltzTraP2 interpolated the bands from 254 k-points that symmetry leaves distinct, and misses further points near the edges by about 1 meV.", "Each mass is that of one parabolic band with as many electrons and the same conductivity or Seebeck coefficient.", "The values without an axis are for grains of all orientations side by side. In so low a symmetry the axes are the conductivity's principal ones, which are found anew at each doping and temperature.", "While one sign of carrier conducts, the coefficient depends on how the relaxation time changes with energy, and not on its length. The second set of values has scattering in proportion to the density of states, which in doped crystals missed measurements by more, nearly always falling short, and sometimes had the wrong sign.", "Doping only moves the Fermi level in the static crystal's bands, which is crude at 10²¹ per cm³. Phonon drag and polarons are left out, and whether the crystal can be so doped or so heated isn't calculated.", "The remaining notes are on the crystal's structure and ground state.", "r²SCAN puts Cu's and Ag's filled d levels too high, so such a compound's gap is typically 0.6 to 1.1 eV too narrow, and can close."], "caution": "Some of these results are doubtful; see the notes after them.", "values": {"net_doping_per_cm3": [1e+18, 1e+19, 1e+20, 1e+21], "seebeck_coefficient_microvolt_per_K": {"300 K": [-404, -213, -68, null], "600 K": [-494, -298, -124, null], "900 K": [-548, -352, -168, null]}, "seebeck_coefficient_with_scattering_by_density_of_states_microvolt_per_K": {"300 K": [-353, -169, -42, null], "600 K": [-443, -249, -82, null], "900 K": [-493, -296, -115, null]}, "seebeck_coefficient_by_axis_microvolt_per_K": {"best conducting": {"300 K": [-403, -212, -67, null], "600 K": [-492, -296, -121, null], "900 K": [-544, -347, -163, null]}, "second": {"300 K": [-403, -213, -69, null], "600 K": [-495, -299, -127, null], "900 K": [-554, -358, -177, null]}, "third": {"300 K": [-408, -218, -71, null], "600 K": [-498, -302, -124, null], "900 K": [-547, -350, -162, null]}}, "conductivity_over_relaxation_time_1e18_per_ohm_m_s": {"300 K": [0.066, 0.65, 6.1, null], "600 K": [0.063, 0.62, 5.9, null], "900 K": [0.059, 0.59, 5.6, null]}, "conductivity_over_relaxation_time_by_axis_1e18_per_ohm_m_s": {"best conducting": {"300 K": [0.1, 1.0, 9.2, null], "600 K": [0.095, 0.94, 8.8, null], "900 K": [0.088, 0.88, 8.2, null]}, "second": {"300 K": [0.075, 0.74, 6.9, null], "600 K": [0.071, 0.71, 6.7, null], "900 K": [0.068, 0.68, 6.5, null]}, "third": {"300 K": [0.022, 0.22, 2.2, null], "600 K": [0.022, 0.21, 2.1, null], "900 K": [0.02, 0.2, 1.9, null]}}, "undoped_seebeck_coefficient_microvolt_per_K": {"900 K": -332}, "undoped_seebeck_coefficient_with_scattering_by_density_of_states_microvolt_per_K": {"900 K": -759}, "undoped_seebeck_coefficient_by_axis_microvolt_per_K": {"best conducting": {"900 K": 87}, "second": {"900 K": -849}, "third": {"900 K": -748}}, "undoped_conductivity_over_relaxation_time_1e18_per_ohm_m_s": {"900 K": 0.00046}, "undoped_conductivity_over_relaxation_time_by_axis_1e18_per_ohm_m_s": {"best conducting": {"900 K": 0.00076}, "second": {"900 K": 0.00051}, "third": {"900 K": 0.00012}}, "undoped_carriers_of_each_sign_per_cm3": {"900 K": 5400000000000000.0}, "fermi_level_above_the_conduction_band_bottom_eV": {"300 K": [-0.06, 0.01, 0.15, null], "600 K": [-0.17, -0.04, 0.13, null], "900 K": [-0.3, -0.12, 0.1, null]}, "conductivity_mass_in_electron_masses": {"300 K": [0.43, 0.43, 0.46, null], "600 K": [0.45, 0.45, 0.48, null], "900 K": [0.48, 0.48, 0.51, null]}, "seebeck_mass_in_electron_masses": {"300 K": [0.5, 0.5, 0.5, null], "600 K": [0.5, 0.5, 0.5, null], "900 K": [0.51, 0.51, 0.52, null]}, "highest_power_factor_over_relaxation_time_1e10_W_per_m_K2_s": {"300 K": 3.4, "600 K": 9.1, "900 K": 17}, "doping_at_that_power_factor_per_cm3": {"300 K": 3e+19, "600 K": 8e+19, "900 K": 9e+20}, "seebeck_coefficient_at_that_power_factor_microvolt_per_K": {"300 K": -135, "600 K": -141, "900 K": -70}, "with_a_coefficient_of_at_least_100_microvolt_per_K": {"highest_power_factor_over_relaxation_time_1e10_W_per_m_K2_s": {"900 K": 16}, "doping_at_that_power_factor_per_cm3": {"900 K": 2e+20}, "seebeck_coefficient_at_that_power_factor_microvolt_per_K": {"900 K": -133}}, "gap_of_these_bands_eV": 1.54}, "structure": {"cell": {"a": 7.86, "b": 3.864, "c": 8.672, "beta": 102.26}, "sites": [["Y", "2e", 0.185, 0.25, 0.2451], ["Cu", "2e", 0.0768, 0.25, 0.5764], ["Mg", "2e", 0.6618, 0.25, 0.1612], ["Se", "2e", 0.0919, 0.25, 0.8615], ["Se", "2e", 0.5824, 0.25, 0.8463], ["Se", "2e", 0.7506, 0.25, 0.4873]], "relaxed_in": "r²SCAN", "starting_structure": "a calculated one from the Alexandria database"}, "ground_state": {"method": "r²SCAN", "program": "dft", "energy_above_hull_meV_per_atom": 24, "magnetic_order": "none"}, "notes_on_the_results": {"notes": ["The bands are r²SCAN's, corrected by a fit to HSE06's own levels at 38 k-points. Near the edges the fit misses a point that is left out of it by about 6 meV, on average.", "The bands have a gap of 1.54 eV, against a gap of 0.97 eV in r²SCAN with spin–orbit coupling.", "Within 0.3 eV of their bottom, the conduction bands have minima at the zone-boundary point k = (0, 0, 0.5) (one valley). Here k is in the reciprocal axes of the conventional cell. Near the valence band's top the fit misses one of HSE06's own levels by 30 meV. Valleys with a barrier of under 15 meV between them count as one.", "The undoped values hang on the gap, and the coefficient above all on the assumption that electrons and holes have the same relaxation time. At 900 K they hold only for a perfect crystal, since a real one's defects can outnumber so few carriers. At 900 K the coefficient can be tens of μV/K off, since the sums count no state over 18 kT from the Fermi level. At 300 and 600 K the gap is too wide for the sums to give them.", "A null Seebeck coefficient at one doping is where the Fermi level would lie over 0.5 eV beyond the gap, which wasn't calculated.", "The highest power factor is sought among the dopings of 10¹⁷ to 10²¹ per cm³ that give the coefficient the carriers' own sign, and leave the Fermi level within 0.5 eV of the gap. At 900 K it is still rising at one of those limits. At 900 K its coefficient is under 100 μV/K in size, so the carriers' own conduction of heat would leave a poor thermoelectric."]}, "run_times": {"this_property": ["r²SCAN+SOC single point with band energies, 6 runs (12 atoms, 36 k-points): from 11 s (bands at 8 k-points) to 37 s (bands at 72 k-points) on 16 vCPUs (AMD EPYC), summing to 2.5 min.", "Gaussian-process model of a hybrid's correction to the bands, 3 runs: 1 s each on 4 vCPUs (Intel Xeon), summing to 3 s.", "HSE06+SOC single point with band energies, 3 runs (12 atoms, 18 k-points, light settings): from 45 s (bands at 12 k-points) to 64 s (bands at 9 k-points) on 32 vCPUs, summing to 2.8 min.", "BoltzTraP2, band interpolation and Boltzmann transport (12 atoms, 8 bands, 254 irreducible k-points): 4 s on 4 vCPUs (Intel Xeon).", "BoltzTraP2, band interpolation and search for valleys (12 atoms, 8 bands, 254 irreducible k-points): 3 s on 4 vCPUs (Intel Xeon).", "Together these used 2.2 vCPU-hours."]}}